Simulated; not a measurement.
{"formula": "Ag3Mg2P5O16", "space_group": "P2/c", "property": "relaxed structure and formation energy", "method": {"name": "r²SCAN", "program": "dft", "known_error": "On oxides and halides in our tests, it missed measured formation enthalpies by 0.07 eV per atom and volumes by 1% on average. Its competing phases and elements may have used any of our builds. Put on one zero, their energies agreed within 0.13 meV per atom in nine of ten, but about one magnetic run in fifty ended in another state."}, "notes": ["A learned potential took the relaxation's first steps, and DFT finished it. No distortion of lower symmetry was looked for, except any that an order of spins or orbitals brings, so the crystal may be unstable against one.", "The hull is built from a list of measured and predicted phases of these elements, in the same method. Most of those were relaxed by a learned potential and then loosely by DFT, which in a few left the potential's cell as it was.", "In our tests the cohesive energies of 22 transition metals missed by 0.4 eV per atom on average, and a compound carries its elements' errors in proportion.", "A label such as Ag1 counts that element's sites, in the structure's order.", "The formation energy is relative to fcc Ag, hcp Mg, black P (measured enthalpies usually start from red P or else from white P, which lies higher) and O₂ molecules.", "Our list of phases has no other structure of this formula, so none was compared.", "r²SCAN puts Cu's and Ag's filled d levels too high, so such a compound's gap is typically 0.8 to 1.5 eV too narrow, and can close."], "values": {"formation_energy_eV_per_atom": -2.173, "energy_above_hull_meV_per_atom": 3, "cohesive_energy_eV_per_atom": 5.03, "band_gap_eV": 3.09, "gap_is_direct": false, "least_direct_gap_eV": 3.23, "density_g_per_cm3": 3.83, "volume_Å3_per_atom": 13.05, "magnetic_order": "none", "dimensions_of_bonding": 3, "is_polar": false, "nearest_neighbours_Å": {"P–O": 1.49, "Mg–O": 2.03, "Ag–O": 2.35}, "neighbours": {"Ag1": "4 O (2 at 2.39 and 2 at 2.50 Å) [AgO₄, all to one side, with angles of 71, 104, 121 and 170°]", "Ag2": "5 O at 2.35 to 2.55 Å", "Mg": "6 O at 2.03 to 2.17 Å [MgO₆ octahedron, angles 82 to 99°]", "P1, P2 and P3": "4 O at 1.49 to 1.65 Å", "O1, O2, O3, O6 and O7": "1 P at 1.49 to 1.52 Å, 1 Mg at 2.03 to 2.08 Å and 1 Ag at 2.35 to 2.52 Å", "O4 and O5": "2 P at 1.58 to 1.65 Å (131 to 135° apart)", "O8": "1 P at 1.51 Å, 1 Mg at 2.17 Å and 2 Ag at 2.46 and 2.55 Å"}, "shortest_distances_of_other_pairs_Å": {"Ag–Mg": 3.48, "Ag–Ag": 3.58}, "lowest_mixture_of_other_formulas": [{"formula": "MgP2O6", "space_group": "C2/c", "share_of_atoms": 0.692, "formation_energy_eV_per_atom": -2.595}, {"formula": "Ag3PO4", "space_group": "C2/c", "share_of_atoms": 0.308, "formation_energy_eV_per_atom": -1.234, "structure_is_by_analogy": true}], "energy_above_that_mixture_meV_per_atom": 3}, "structure": {"cell": {"a": 5.227, "b": 6.905, "c": 18.795, "beta": 89.59}, "sites": [["Ag", "2e", 0, 0.0143, 0.25], ["Ag", "4g", 0.248, 0.3431, 0.4683], ["Mg", "4g", 0.236, 0.1802, 0.908], ["P", "2f", 0.5, 0.7323, 0.25], ["P", "4g", 0.2543, 0.4738, 0.6311], ["P", "4g", 0.2648, 0.1212, 0.0833], ["O", "4g", 0.0152, 0.4251, 0.8875], ["O", "4g", 0.0831, 0.0186, 0.6195], ["O", "4g", 0.1619, 0.21, 0.015], ["O", "4g", 0.2814, 0.3003, 0.1412], ["O", "4g", 0.3067, 0.4107, 0.7115], ["O", "4g", 0.3469, 0.1563, 0.803], ["O", "4g", 0.4621, 0.0541, 0.4247], ["O", "4g", 0.4618, 0.3943, 0.5832]], "relaxed_in": "r²SCAN", "before_relaxation": {"source": "a guess, made by putting other elements into another crystal's structure, and relaxing or resizing it with learned potentials", "space_group": "P2/c", "cell": {"a": 5.251, "b": 6.95, "c": 18.891, "beta": 90.1}, "sites": [["Ag", "2e", 0, 0.0079, 0.25], ["Ag", "4g", 0.2432, 0.3442, 0.4681], ["Mg", "4g", 0.2346, 0.1765, 0.9078], ["P", "2f", 0.5, 0.7314, 0.25], ["P", "4g", 0.2591, 0.4706, 0.6304], ["P", "4g", 0.2648, 0.1234, 0.0835], ["O", "4g", 0.008, 0.4188, 0.8891], ["O", "4g", 0.0819, 0.012, 0.6206], ["O", "4g", 0.1625, 0.2075, 0.0146], ["O", "4g", 0.2831, 0.3043, 0.1397], ["O", "4g", 0.309, 0.4116, 0.7109], ["O", "4g", 0.3467, 0.1581, 0.8024], ["O", "4g", 0.464, 0.0548, 0.4238], ["O", "4g", 0.4685, 0.3928, 0.5838]]}}, "notes_on_the_results": {"notes": ["Through its 4 O, Ag1 shares edges with 2 Mg, and corners with 4 P. Through its 5 O, Ag2 shares edges with 1 Ag and 1 Mg, and corners with 3 Mg and 5 P. Through its 6 O, Mg shares edges with 2 Ag, and corners with 3 Ag and 6 P. Through its 4 O, P1 shares corners with 2 Ag, 2 Mg and 2 P (P–O–P 135°). Through its 4 O, P2 shares corners with 3 Ag, 2 Mg and 2 P (P–O–P 131 to 135°). Through its 4 O, P3 shares corners with 3 Ag, 3 Mg and 1 P (P–O–P 131°).", "The Ag₃PO₄ in the mixture lies 12 meV per atom below a measured form, which is in space group P-43n (COD 1007043).", "The relaxed crystal is itself among the listed phases, one built by analogy with a form of Na₃Mg₂P₅O₁₆.", "No moments survive from a start with parallel spins.", "The band gap is indirect, from the zone-boundary point k = (0.5, 0, 0) to Γ. The least direct gap lies at Γ. Here k is in the reciprocal axes of the conventional cell."]}, "run_times": {"relaxation_and_ground_state": ["The learned potential PET-MAD, first guess at the structure, which DFT may not use (52 atoms): 21 s on 4 vCPUs (AMD EPYC).", "r²SCAN single point, 2 runs (52 atoms): 16 s (16 k-points, spin-polarised) and 33 s (60 k-points) on 16 vCPUs (AMD EPYC).", "r²SCAN relaxation (52 atoms, 16 k-points, 7 steps): 17 s on 16 vCPUs (AMD EPYC).", "r²SCAN single point with band energies, 2 runs (52 atoms, 16 k-points): 14 s (bands at 10 k-points) and 27 s (bands at 42 k-points) on 16 vCPUs (AMD EPYC).", "Together these used 30 vCPU-minutes."]}}